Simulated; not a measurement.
{"formula": "Bi2MnCrO6", "space_group": "P1", "property": "magnetocrystalline anisotropy and orbital moments", "method": {"name": "r²SCAN with spin–orbit coupling, in the projected form, by second variation, without the spins' canting", "program": "dft", "known_error": "Our tests hardly cover such a crystal, and so don't give its error. r²SCAN has no unique form for spins that can tilt. On 60 random magnets with small cells, in the DFT code but with older PAW data and coarser k-meshes, the spin–orbit part in its multicollinear form, which we trust less, differed from the projected form's by a median of 21%, and had the other sign for 6."}, "notes": ["The anisotropy field is 2K/M, the magnetic hardness is √(K/μ₀M²), and the bound on the energy product is for a coercivity as large as that field.", "With so heavy an element, second variation can be a third off a self-consistent result.", "None of the insulators with first-row d³ or high-spin d⁵ ions that we set against measurement had a measured anisotropy over 0.3 meV per magnetic atom. Where the calculated one was larger, PBE and r²SCAN have differed by as much as a factor of two or three.", "The anisotropy is for 0 K, and includes the dipolar energy. We haven't tested the orbital moments against measurements.", "An element's sites are numbered as they come in the structure.", "The remaining notes are on the crystal's structure and ground state.", "In our tests on oxides, the gap in r²SCAN with a U missed measured ones by 0.5 eV on average, and was about as often too wide as too narrow.", "r²SCAN+U can choose the wrong magnetic order, or give one to a crystal that really has none."], "caution": "Some of these results are doubtful; see the notes after them.", "values": {"anisotropy_constant_MJ_per_m3": 0.89, "anisotropy_energy_meV_per_magnetic_atom": 0.34, "easy_axis": "[0.57 0.54 1]", "hard_axis": "[0.68 1 −0.18]", "direction_is_clear_of_the_known_error": null, "anisotropy_field_T": 3.4, "magnetic_hardness_parameter": 1.6, "bound_on_the_energy_product_kJ_per_m3": 87, "spin_magnetisation_T": 0.66, "orbital_moments_μB": {"spins along [0.57 0.54 1]": {"Mn": -0.023, "Cr": -0.029, "O1": 0.002, "O2": -0.003, "O3": -0.002, "O4": 0.002, "O5": 0.002}, "spins along [1 −0.78 −0.10]": {"Mn": -0.004, "Cr": -0.029, "O1": -0.003, "O2": 0.001, "O3": 0.001, "O4": -0.002, "O5": 0.002}}}, "structure": {"cell": {"a": 5.392, "b": 5.451, "c": 5.637, "alpha": 118.69, "beta": 117.7, "gamma": 90.14}, "sites": [["Bi", "1a", 0, 0, 0], ["Bi", "1a", 0.4858, 0.5043, 0.0018], ["Mn", "1a", 0.7693, 0.3329, 0.5554], ["Cr", "1a", 0.2806, 0.8421, 0.5664], ["O", "1a", 0.0765, 0.1501, 0.5602], ["O", "1a", 0.1155, 0.6424, 0.1063], ["O", "1a", 0.4506, 0.1083, 0.0492], ["O", "1a", 0.5474, 0.6088, 0.6616], ["O", "1a", 0.6112, 0.1161, 0.6637], ["O", "1a", 0.9645, 0.6384, 0.5547]], "relaxed_in": "r²SCAN+U (U = 1.7 eV on Mn and 1 eV on Cr)", "starting_structure": "a calculated one from the Alexandria database"}, "ground_state": {"method": "r²SCAN+U", "program": "dft", "energy_above_hull_meV_per_atom": 41, "magnetic_order": "ferromagnetic"}, "notes_on_the_results": {"notes": ["These values may be far off, even in sign, since it is an insulator whose Mn has 4 of one spin's d orbitals, and none of the other's, over 80% full.", "Spin–orbit coupling is added to the collinear state by second variation. In r²SCAN the spin moments within atomic spheres are Mn 3.29, Cr 2.40, O2 0.05, O3 0.07 μB. This calculation leaves out the U, so its moments and gap differ from the ground state's. The magnetic atoms are taken to be those of Mn and Cr. Without spin–orbit coupling, and on a rough k-mesh, the gap is about 0.6 eV.", "The easiest direction comes out as [0.57 0.54 1]. Spins along [1 −0.78 −0.10] cost 0.344 meV per magnetic atom more, and along [0.68 1 −0.18], the hardest, 0.433. The barrier between the first two is K = 0.89 MJ/m³, to within about 0.03 from the k-points and their smearing. In our tests on insulators semilocal functionals have missed by as much as this K, so which direction is easiest is in some doubt.", "In meV per magnetic atom, the energy along [1 −0.78 −0.10] less that along [0.57 0.54 1] is made of +0.348 from spin–orbit coupling in second variation and −0.004 from the dipolar fields between the atoms (without a sample's shape). Half the change in each element's spin–orbit energy is Bi +0.043, Mn +0.307, Cr +0.018, O −0.009. That splits what two elements cause together equally between them, and would add up to the first part if second order were exact.", "Orbital moments are means over a site's atoms, projected on orthogonalised (Löwdin) atomic orbitals, in second variation, and positive where parallel to the atom's spin.", "The dipolar part is summed over the spin density of the run without spin–orbit coupling. It leaves out each atom's field on itself, taking an atom to be all the points that lie nearest to it. With touching spheres as the atoms, it would be +0.005 meV per magnetic atom, in place of −0.004.", "In its projected form, r²SCAN sees the spin density only along the direction that is being tested, so a tilt of the spins away from that direction has no exchange field. Symmetry lets the spins cant when they lie along some of these directions. The projected form leaves out the energy of that canting, which can exceed the whole anisotropy, and reverse its sign. Second variation in the multicollinear form, which includes canting but can also give an ion a false anisotropy, above all one of spin ½, would make the whole energy along [1 −0.78 −0.10] less that along [0.57 0.54 1] +0.309 meV per magnetic atom, in place of +0.344.", "The finest k-mesh has 1,000 points, with a smearing of 0.05 eV. The directions are compared by their free energies at that smearing. The PAW data and the cutoff, of 594 eV, are the defaults of the DFT code."]}, "run_times": {"this_property": ["r²SCAN single point (10 atoms, 5×5×5 k-mesh, spin-polarised): 27 s on 4 vCPUs (Intel Xeon).", "NumPy and SciPy, dipolar sum over the spin density: 4 s on 4 vCPUs (Intel Xeon).", "r²SCAN single point with force-theorem magnetic anisotropy, continued from the converged state, 2 runs (10 atoms, 5×5×5 k-mesh, 10×10×10 k-mesh for the non-self-consistent bands, spin-polarised): 4.2 to 5.4 min each on 4 vCPUs (Intel Xeon).", "Together these used 41 vCPU-minutes."]}}